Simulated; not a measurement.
{"material": "amorphous SiO₂/largely crystalline HfO₂ with an oxide layer of 50% Ba and 50% V", "family": "dipole layers between amorphous silica and largely crystalline hafnia", "design": {"dopant": "Ba", "codopant": "V", "share": 50}, "added_cations_1e14_per_cm2": {"Ba": 3.63, "V": 3.63}, "method": "Learned potentials made this structure. NEP89 quenched the two films, and PET-MAD relaxed them, and then, with every mass set to 25 u, melted the middle of the stack at 5000 K, held it at 3200 K for 4.5 ps, cooled it to 1400 K in 9 ps and then to 100 K, and relaxed it. r²SCAN at 500 eV (PAW, Γ point, dipole correction) then relaxed it for up to 12 steps, towards 0.12 eV/Å. Atoms tagged 0 stayed where the potentials put them, and those tagged 2 moved as one body. The undoped stacks' and crystalline oxides' values were calculated beforehand in the DFT code, with the same PAW files. A threshold shift is the vacuum step of a blank, which is the same stack with a layer of HfO₂, less this stack's.", "check_against_measurements": "This method missed its check: for six elements, differences between mean shifts were 0.32 V off, where 0.25 was allowed and predicting no change gives 0.44. That supports a large change's direction, and not its size. The other quantities are unchecked. No measured shift was compared for Ba. No measured shift was compared for V.", "limits": "There is no silicon channel, gate metal or fixed charge, and the layer was put at the interface by hand. The potentials have no explicit long-range electrostatics. PET-MAD's energies favour large dipoles more than r²SCAN's do, so it probably exaggerates differences between layers. The slab's free faces can set its gap. The melt's height is fixed by an assumed volume for each oxide, which the added thickness mostly repeats.", "note": "This is one small glass. Its step scatters from glass to glass by 0.6 to 1.2 V, depending on the layer, so only the mean of many is a prediction. A state's shares are as the DFT code divides it among the atoms, and another division would give other shares.", "zero_of_the_shifts": "The blank only adds HfO₂ to HfO₂, which should shift nothing, yet its vacuum step lies 0.26 ± 0.05 V from that of the stack with no layer, for an unknown cause. So the zero of these shifts is unsure by about that much, and those from the blank were mostly more negative than the measured ones.", "threshold_shift_of_all_cells_V": {"mean": -0.621, "standard_error": 0.083, "cells": 127, "mean_from_the_stack_with_no_layer": -0.362}, "r2SCAN": {"vacuum_step_hafnia_less_silica_eV": -0.706, "slab_gap_eV": 2.505, "highest_filled_state_shares": {"O": 0.95, "Si": 0.0, "Hf": 0.04, "V": 0.0, "Ba": 0.0}, "lowest_empty_state_shares": {"O": 0.28, "Si": 0.0, "Hf": 0.02, "V": 0.7, "Ba": 0.01}, "threshold_shift_V": -0.92, "largest_force_left_eV_per_angstrom": 0.479, "dopants": {"Ba": {"effective_coordination_number": 7.78, "oxygen_bond_angstrom": 2.813, "share_of_its_oxygens_on_Si": 0.3, "share_of_its_oxygens_on_Hf": 0.7}, "V": {"effective_coordination_number": 3.97, "oxygen_bond_angstrom": 1.734, "share_of_its_oxygens_on_Si": 0.0, "share_of_its_oxygens_on_Hf": 0.73}}, "Si_O_Si_bridges": 42, "oxygens_on_one_Si": 12, "O_O_bonds": 0}, "structure_from_the_learned_potentials": {"cell_angstrom": [10.5, 10.5, 30.0], "elements": "O Si O O O O O O O O O O O Si Si Si O O Si Si O O O O Si Si O Si Si O Si O Si O O O O Si O Si Si O O O Si O O O O O Si O O O O O O O Si O Si O Si O O Si Si Si Si O O O O Hf O O O Hf O O O Hf O O Hf O O Hf Hf O O Hf O O O O Hf O O O O Hf Hf O Hf O Hf Hf O Hf O O O Hf O O Hf O O Hf O O O Hf Hf O Hf O O O O Hf Hf O O Hf O O O O O Hf O O O O O O O V O O V V O Ba O O Ba O O O V Ba O Ba", "tags": "1001100011101111001100100000111001101100011111010110100111100001110011001211212221112211222111111221212222212112122211212211211122122112211122211111111111111111111111", "positions_angstrom": [[7.925, 8.296, 12.686], [8.002, 7.991, 6.139], [7.133, 3.147, 7.51], [7.981, 6.48, 9.491], [1.156, 6.13, 10.642], [8.863, 3.274, 5.602], [6.727, 7.056, 5.752], [1.797, 2.548, 8.589], [10.258, 7.373, 12.397], [2.0, 5.103, 15.999], [3.114, 7.801, 9.948], [3.029, 1.208, 6.675], [9.943, 9.971, 12.28], [6.756, 1.726, 14.44], [9.807, 3.348, 11.75], [4.422, 2.144, 19.657], [7.755, 9.486, 5.477], [6.931, 1.698, 5.253], [4.888, 4.884, 11.542], [3.418, 9.857, 12.207], [6.109, 5.636, 7.885], [7.339, 0.576, 7.613], [10.438, 3.443, 10.269], [2.779, 5.827, 8.491], [5.842, 5.8, 6.298], [6.678, 1.872, 8.38], [9.803, 2.257, 8.058], [6.895, 0.259, 6.055], [4.324, 8.825, 9.568], [4.826, 5.592, 12.993], [0.623, 6.037, 12.17], [10.271, 7.116, 8.27], [10.006, 3.238, 6.739], [5.308, 2.458, 14.695], [5.475, 3.371, 11.655], [5.298, 10.439, 6.057], [5.995, 5.614, 10.622], [6.832, 2.473, 11.518], [10.113, 4.796, 7.185], [2.876, 5.554, 6.891], [8.895, 7.682, 8.928], [6.974, 1.913, 9.987], [8.173, 3.399, 11.754], [4.331, 9.844, 10.839], [9.239, 8.543, 11.84], [10.482, 2.009, 12.41], [8.03, 8.326, 7.724], [3.473, 5.131, 10.83], [1.516, 6.285, 6.306], [8.136, 2.322, 15.015], [0.466, 0.592, 11.701], [4.183, 9.732, 8.223], [6.881, 1.462, 12.788], [0.881, 2.665, 6.09], [4.234, 6.1, 6.167], [9.213, 8.617, 10.205], [3.245, 8.298, 12.659], [1.976, 0.102, 11.953], [2.627, 6.253, 10.001], [3.01, 3.944, 6.697], [10.464, 6.344, 6.846], [6.355, 4.455, 5.483], [4.367, 0.51, 7.26], [10.12, 4.772, 12.457], [0.311, 0.854, 10.096], [6.378, 6.425, 9.286], [2.219, 2.569, 7.009], [7.271, 3.165, 5.897], [0.361, 2.245, 9.271], [5.638, 7.875, 9.347], [9.401, 7.14, 5.84], [5.075, 1.674, 8.163], [4.876, 6.742, 15.384], [9.169, 10.1, 24.319], [3.528, 9.934, 20.596], [5.814, 8.943, 18.89], [5.669, 8.636, 22.926], [9.241, 5.612, 19.822], [2.169, 0.859, 22.739], [2.17, 3.385, 22.927], [7.42, 0.894, 24.695], [4.278, 0.719, 15.309], [10.486, 5.977, 17.922], [0.48, 5.04, 20.586], [7.418, 7.518, 23.215], [3.918, 6.144, 24.687], [2.63, 7.913, 15.496], [6.129, 0.16, 17.65], [2.17, 10.102, 24.32], [3.92, 8.952, 24.747], [9.167, 0.854, 22.736], [5.449, 9.408, 20.772], [7.702, 2.119, 21.152], [4.718, 9.449, 16.457], [4.617, 1.448, 17.138], [6.843, 7.52, 20.875], [7.347, 2.97, 19.436], [3.92, 0.894, 24.69], [2.17, 8.635, 22.928], [2.282, 0.953, 15.756], [5.67, 6.111, 22.734], [2.079, 3.869, 20.455], [3.919, 2.269, 23.22], [9.169, 3.38, 22.931], [5.67, 4.853, 24.316], [7.416, 3.704, 24.745], [3.918, 7.52, 23.217], [9.031, 2.485, 16.913], [7.418, 8.952, 24.742], [3.36, 6.805, 13.858], [4.3, 7.569, 21.074], [0.421, 3.701, 24.745], [7.317, 4.873, 20.432], [5.67, 10.103, 24.319], [9.171, 8.631, 22.927], [0.417, 6.142, 24.695], [9.213, 0.658, 20.65], [0.71, 2.75, 17.393], [9.173, 6.104, 22.734], [1.992, 0.647, 20.485], [2.164, 6.108, 22.737], [3.92, 3.703, 24.745], [5.524, 0.921, 19.595], [7.879, 8.363, 19.146], [0.419, 7.514, 23.221], [7.689, 9.91, 20.53], [5.486, 5.87, 20.747], [1.523, 0.069, 18.362], [0.42, 8.951, 24.747], [7.419, 6.145, 24.687], [0.391, 10.025, 20.709], [2.169, 4.852, 24.318], [7.418, 2.267, 23.221], [9.112, 1.624, 18.962], [0.719, 2.236, 21.044], [0.42, 2.266, 23.219], [5.669, 3.386, 22.925], [3.803, 7.046, 17.899], [3.676, 5.026, 20.698], [8.728, 4.066, 18.422], [5.672, 0.86, 22.738], [9.17, 4.851, 24.319], [0.417, 0.892, 24.691], [3.78, 2.265, 21.174], [7.91, 9.587, 17.547], [7.877, 6.525, 18.22], [4.107, 0.117, 13.415], [10.133, 0.722, 16.41], [8.805, 6.847, 15.615], [0.967, 4.69, 17.197], [9.77, 4.319, 16.171], [7.189, 4.885, 16.154], [4.036, 7.819, 16.451], [8.546, 5.641, 16.749], [5.322, 3.455, 19.258], [7.55, 5.838, 13.521], [7.122, 2.03, 17.564], [2.099, 4.558, 18.52], [4.62, 4.122, 16.738], [2.873, 2.156, 19.079], [6.464, 0.313, 15.26], [9.564, 7.552, 19.976], [1.188, 1.092, 17.061], [8.774, 9.432, 15.06], [1.795, 5.857, 13.234], [1.936, 7.532, 19.705]]}, "structure_after_r2SCAN": {"cell_angstrom": [10.5, 10.5, 30.0], "elements": "O Si O O O O O O O O O O O Si Si Si O O Si Si O O O O Si Si O Si Si O Si O Si O O O O Si O Si Si O O O Si O O O O O Si O O O O O O O Si O Si O Si O O Si Si Si Si O O O O Hf O O O Hf O O O Hf O O Hf O O Hf Hf O O Hf O O O O Hf O O O O Hf Hf O Hf O Hf Hf O Hf O O O Hf O O Hf O O Hf O O O Hf Hf O Hf O O O O Hf Hf O O Hf O O O O O Hf O O O O O O O V O O V V O Ba O O Ba O O O V Ba O Ba", "tags": "1001100011101111001100100000111001101100011111010110100111100001110011001211212221112211222111111221212222212112122211212211211122122112211122211111111111111111111111", "positions_angstrom": [[8.001, 8.74, 12.649], [8.002, 7.991, 6.139], [7.133, 3.147, 7.51], [7.979, 6.489, 9.504], [1.173, 6.196, 10.598], [8.863, 3.274, 5.602], [6.727, 7.056, 5.752], [1.797, 2.548, 8.589], [9.86, 7.144, 12.112], [2.572, 5.566, 15.49], [3.234, 7.768, 10.022], [3.029, 1.208, 6.675], [10.35, 9.786, 12.172], [7.199, 2.134, 14.234], [9.954, 3.383, 11.778], [4.882, 2.685, 19.186], [7.755, 9.486, 5.477], [6.931, 1.698, 5.253], [4.872, 4.993, 11.597], [3.646, 10.073, 12.253], [6.109, 5.636, 7.885], [7.339, 0.576, 7.613], [10.537, 3.425, 10.275], [2.779, 5.827, 8.491], [5.842, 5.8, 6.298], [6.678, 1.872, 8.38], [9.803, 2.257, 8.058], [6.895, 0.259, 6.055], [4.383, 8.842, 9.573], [4.701, 5.712, 13.041], [0.617, 6.14, 12.119], [10.271, 7.116, 8.27], [10.006, 3.238, 6.739], [5.752, 2.853, 14.468], [5.621, 3.55, 11.64], [5.298, 10.439, 6.057], [5.912, 5.84, 10.683], [7.0, 2.699, 11.434], [10.113, 4.796, 7.185], [2.876, 5.554, 6.891], [8.895, 7.682, 8.928], [7.041, 2.035, 9.949], [8.335, 3.65, 11.645], [4.452, 9.85, 10.835], [9.271, 8.629, 11.732], [10.481, 1.93, 12.371], [8.03, 8.326, 7.724], [3.458, 5.083, 10.837], [1.516, 6.285, 6.306], [8.581, 2.822, 14.654], [0.65, 0.595, 11.644], [4.183, 9.732, 8.223], [7.204, 1.652, 12.646], [0.881, 2.665, 6.09], [4.234, 6.1, 6.167], [9.178, 8.731, 10.112], [3.492, 8.643, 13.003], [2.198, 0.312, 11.951], [2.662, 6.247, 10.011], [3.01, 3.944, 6.697], [10.464, 6.344, 6.846], [6.355, 4.455, 5.483], [4.367, 0.51, 7.26], [10.545, 4.676, 12.533], [0.41, 0.824, 10.052], [6.376, 6.471, 9.272], [2.219, 2.569, 7.009], [7.271, 3.165, 5.897], [0.376, 2.232, 9.259], [5.71, 7.952, 9.245], [9.401, 7.14, 5.84], [5.075, 1.674, 8.163], [5.353, 7.184, 15.118], [9.641, 10.73, 23.86], [4.056, 10.614, 20.129], [6.399, 9.568, 18.569], [6.141, 9.266, 22.467], [9.659, 6.204, 19.581], [2.641, 1.489, 22.28], [2.642, 4.015, 22.469], [7.892, 1.524, 24.236], [4.726, 1.126, 15.098], [11.085, 6.615, 17.398], [0.976, 5.609, 20.109], [7.89, 8.148, 22.757], [4.389, 6.774, 24.228], [3.179, 8.115, 15.978], [6.717, 0.727, 17.35], [2.642, 10.732, 23.862], [4.392, 9.582, 24.288], [9.639, 1.484, 22.278], [5.967, 10.108, 20.417], [8.22, 2.787, 20.704], [5.241, 9.856, 16.222], [5.059, 1.883, 16.932], [7.397, 8.146, 20.507], [7.776, 3.625, 19.025], [4.391, 1.524, 24.232], [2.641, 9.265, 22.47], [2.777, 1.609, 15.42], [6.142, 6.741, 22.275], [2.587, 4.445, 20.004], [4.391, 2.899, 22.761], [9.641, 4.01, 22.472], [6.141, 5.483, 23.857], [7.888, 4.334, 24.287], [4.39, 8.15, 22.759], [9.507, 3.088, 16.549], [7.89, 9.582, 24.284], [3.393, 7.006, 14.07], [4.776, 8.258, 20.634], [0.892, 4.331, 24.287], [7.698, 5.501, 20.005], [6.142, 10.733, 23.86], [9.643, 9.261, 22.469], [0.888, 6.772, 24.237], [9.744, 1.35, 20.217], [1.194, 3.382, 17.093], [9.644, 6.734, 22.276], [2.464, 1.228, 20.075], [2.635, 6.738, 22.278], [4.392, 4.333, 24.287], [6.088, 1.556, 19.278], [8.465, 8.989, 18.869], [0.891, 8.145, 22.762], [8.238, 10.566, 20.161], [5.88, 6.601, 20.176], [1.981, 0.634, 17.948], [0.892, 9.581, 24.288], [7.89, 6.775, 24.228], [0.857, 10.624, 20.27], [2.641, 5.482, 23.86], [7.89, 2.897, 22.762], [9.569, 2.236, 18.493], [1.167, 2.827, 20.589], [0.892, 2.896, 22.761], [6.141, 4.016, 22.466], [5.025, 7.293, 17.876], [4.119, 5.672, 20.272], [9.274, 4.702, 18.097], [6.144, 1.49, 22.28], [9.641, 5.481, 23.861], [0.889, 1.522, 24.232], [4.228, 2.896, 20.703], [8.505, 10.183, 17.251], [8.496, 7.148, 17.893], [4.453, 0.54, 13.223], [10.632, 1.374, 16.001], [9.206, 7.363, 15.245], [1.472, 5.288, 16.771], [10.284, 4.898, 15.801], [7.671, 5.393, 15.939], [4.807, 8.155, 16.432], [9.049, 6.208, 16.436], [5.746, 4.025, 18.808], [7.49, 6.323, 13.415], [7.572, 2.679, 17.162], [2.643, 5.201, 18.059], [5.084, 4.546, 16.38], [3.31, 2.732, 18.634], [6.948, 0.773, 15.131], [10.157, 8.112, 19.643], [1.665, 1.726, 16.71], [9.231, 9.935, 14.793], [1.723, 6.584, 13.15], [2.411, 8.011, 19.185]]}, "run_times": ["melt and quench of 2 cells with the learned potential PET-MAD, 64 runs (166 atoms): 2,913 to 5,235 s each on 4 vCPUs (AMD EPYC, Intel Xeon).", "r²SCAN relaxation, 128 runs (166 atoms): 122 to 1,188 s each on 16 vCPUs (AMD EPYC, Intel Xeon).", "HSE06 single point, 4 runs (166 atoms): 581 to 1,053 s each on 16 vCPUs (AMD EPYC)."]}